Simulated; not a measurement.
{"formula": "YMgZn", "space_group": "Pnma", "property": "orbital make-up of the electronic states", "method": {"name": "r²SCAN, with Löwdin's projections of the states", "program": "our DFT code", "known_error": "In our tests on 61 crystals, our DFT code and VASP agreed within 0.05 eV on a centre and 1 point on a share nine times in ten, but another choice of orbitals often changes a share by 10 to 60% of itself, and typically moves a centre by 0.1 eV, or by 0.3 for an early metal's d and 0.7 for a metal's p."}, "notes": ["Our DFT code projects the states on free atoms' orbitals, made orthogonal by Löwdin's method, and our own script averages over energy, so counts and shares are approximate.", "A shell's centre is the mean energy of the middle 80% of its filled states, over all its element's atoms, and its marks are the means around their 10% and 90% points. Its count includes its share of the bonds, so a formally empty shell has one too.", "In our tests against measurement (in arXiv:1505.05245 and arXiv:2007.11150), r²SCAN put the d states of Zn and Cd 1.6 to 3.2 eV too high.", "Energies are from the Fermi level, and states are counted down to −17 eV. A shell may have gaps between its marks, so its centre is a mean and needn't be a level. Weight in a distant band can pull a mark far out, and the centre too.", "Densities of states are of both spins, and are converged to about 5%, except beside narrow peaks and in dips. Those at the Fermi level are averaged over about 0.1 eV, so beside a steep edge they take in its tail.", "The rest of the states lies in shells that aren't named, such as most elements' outer s, or in no orbital, as between the atoms. Most metals' empty p shells aren't projected on, so their neighbours' counts and shares take in part of that weight.", "The d shell of Y is wide enough to take in part of the neighbours' states, so its weight in the filled states and at the Fermi level can be too high."], "values": {"filled_shells": {"Y 4d": {"electrons_per_atom": 2.8, "centre_eV": -1.5, "lower_mark_eV": -4.1, "upper_mark_eV": -0.3}, "Zn 3d": {"electrons_per_atom": 9.9, "centre_eV": -7.22, "lower_mark_eV": -7.3, "upper_mark_eV": -7.2}}, "states_at_the_fermi_level_per_eV_per_atom": 0.47, "mean_states_per_eV_per_atom_in_ranges_from_the_fermi_level": {"−1.5 to 0 eV": 0.63, "−0.3 to 0 eV": 0.56, "0 to 0.3 eV": 0.5, "0 to 1.5 eV": 0.43}, "shares_at_the_fermi_level_percent": {"Y 4d": 68, "Zn 3d": 1, "the rest": 32}, "states_at_the_fermi_level_per_eV_per_atom_of_its_element": {"Y 4d": 0.95, "Zn 3d": 0.011}}, "structure": {"cell": {"a": 6.107, "b": 4.924, "c": 8.865}, "sites": [["Y", "4c", 0.2012, 0.25, 0.0789], ["Mg", "4c", 0.0168, 0.25, 0.7237], ["Zn", "4c", 0.2027, 0.25, 0.4094]], "relaxed_in": "r²SCAN", "starting_structure": "a calculated one from the Open Quantum Materials Database"}, "ground_state": {"method": "r²SCAN", "program": "our DFT code", "energy_above_hull_meV_per_atom": 11, "magnetic_order": "none"}, "notes_on_the_results": {"notes": ["Within 1.5 eV of the Fermi level the density of states, per eV and atom and averaged over about 0.1 eV, is highest (0.83) at −0.95 eV. It stays above half of that from −1.33 to +0.58 eV. Within 1.5 eV of the Fermi level it is lowest (0.30) at +0.90 eV.", "The remaining notes are on the crystal's structure and ground state.", "The crystal lies 11 meV per atom above another structure of this formula, one from the Materials Project in space group P-62m."]}, "run_times": {"this_property": ["Our DFT code, r²SCAN single point with density of states (12 atoms, 168 k-points, 1,144-point k-mesh for the density of states): 31 s on 16 vCPUs (AMD EPYC)."]}}